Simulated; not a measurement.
{"formula": "CaAu2Sb", "space_group": "Fm-3m", "property": "Bader charges", "method": {"name": "r²SCAN, with Bader's analysis of the density", "program": "our DFT code", "known_error": "In our tests on over 100 crystals, our DFT code's and VASP's mean charges of an element differed by 0.01 e in the median, and by about 0.3 e at most, in perchlorates, where our DFT code's match a calculation with all the electrons."}, "notes": ["A Bader charge is not an oxidation state: in a salt it's usually smaller, and in an alloy it also counts how the atoms share the space.", "Our own script averages the atoms' charges, and gives any maximum of the density on a bond between two like atoms of a non-metal or metalloid to those atoms.", "Electrons between the atoms, as in an electride, count as an atom's unless the density has a maximum there.", "The values leave out spin–orbit coupling."], "values": {"mean_charges_e": {"Ca": 1.42, "Au": -0.77, "Sb": 0.12}, "mean_basin_volumes_Å3": {"Ca": 12.7, "Au": 25.3, "Sb": 24.4}}, "structure": {"cell": {"a": 7.054}, "sites": [["Ca", "4a", 0, 0, 0], ["Au", "8c", 0.25, 0.25, 0.25], ["Sb", "4b", 0.5, 0.5, 0.5]], "relaxed_in": "r²SCAN", "starting_structure": "a calculated one from the Alexandria database"}, "ground_state": {"method": "r²SCAN", "program": "our DFT code", "energy_above_hull_meV_per_atom": 160, "magnetic_order": "none"}, "run_times": {"this_property": ["Our DFT code, r²SCAN single point with Bader charges (4 atoms, 13×13×13 k-mesh): 6 s on 4 vCPUs (AMD EPYC)."]}}